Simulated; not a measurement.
{"formula": "V2O3(SeO3)2", "space_group": "P2_1/c", "property": "point defect", "of": {"defect": "O vacancy", "site": ["O", "4e", 0.0643, 0.537, 0.8412]}, "method": {"name": "HSE06 supercell at one k-point, with the atoms held where r²SCAN+rVV10 left them after a search in PBEsol, and corrected for its size", "program": "VASP 6.6.1, with our DFT code for the band gap and the permittivities, and pydefect 0.10.1 for the correction", "known_error": "Seven anion vacancies' levels were 0.5 eV from measured ones on average."}, "notes": ["In such a compound of V, HSE06's gap may be too wide as well as too narrow, and the levels' depths err with it.", "The remaining notes are on the crystal's structure and ground state.", "In our tests on thirteen oxides of pentavalent V, the gap in r²SCAN was from 13% narrower than the measured one to 30% wider, and more often wider."], "caution": "Some of these results are doubtful; see the notes after them.", "values": {"host_band_gap_eV": 3.3, "stable_charges": [2, 0], "further_charges_may_be_stable": true, "transition_levels": [{"charges": "+2/0", "above_valence_band_eV": 2.14, "below_conduction_band_eV": 1.17}]}, "structure": {"cell": {"a": 7.046, "b": 7.008, "c": 13.91, "beta": 101.2}, "sites": [["V", "4e", 0.0385, 0.1688, 0.4253], ["V", "4e", 0.388, 0.1286, 0.6313], ["Se", "4e", 0.0435, 0.72, 0.3581], ["Se", "4e", 0.4016, 0.6787, 0.6266], ["O", "4e", 0.0643, 0.537, 0.8412], ["O", "4e", 0.0918, 0.6967, 0.4829], ["O", "4e", 0.1708, 0.1707, 0.8932], ["O", "4e", 0.1864, 0.0618, 0.5305], ["O", "4e", 0.2023, 0.7355, 0.1656], ["O", "4e", 0.2025, 0.1924, 0.1654], ["O", "4e", 0.4672, 0.0974, 0.766], ["O", "4e", 0.4717, 0.7281, 0.4073], ["O", "4e", 0.4924, 0.1029, 0.3867]], "relaxed_in": "r²SCAN+rVV10", "starting_structure": "a calculated one from the Materials Project"}, "ground_state": {"method": "r²SCAN+rVV10", "program": "our DFT code", "energy_above_hull_meV_per_atom": 0, "magnetic_order": "none"}, "notes_on_the_results": {"notes": ["Charges from +2 to 0 were calculated, in a supercell of 104 atoms whose images lie 9.9 Å apart. There, at one mean-value k-point, away from Γ, VASP relaxed nine defect structures with PBEsol, and then, with r²SCAN+rVV10, the best at each charge that the defect held. A relaxation stops, often at its first step in the second functional, once it is predicted to gain under 4 meV more in the first or 8 meV in the second, and that gain is counted. One that runs out of steps may have up to 50 meV left. The size correction (after Kumagai and Oba) uses a static permittivity of 5 to 26 by axis. Of three sites it is on the one that is lowest at a charge of +2, by 0.30 and 0.54 eV in PBEsol. Its other charges were started only there, and on another site its levels may differ. Of the nine sites that O has, only three were calculated.", "VASP then ran HSE06 on three of the defect's structures and on the perfect cell, with the atoms held. Those are the states that were stable in r²SCAN or might become so, and the hybrid hasn't tested any other charge. The valence-band top is the perfect cell's highest level, moved by r²SCAN's step from its k-point to the true top, and the gap of 3.3 eV is HSE06's by our DFT code.", "As the Fermi level rises through the gap, the defect's charge goes from +2 to 0. (+2/0) lies 2.14 eV above the valence-band top and 1.17 eV below the conduction-band bottom. It takes more than one electron at once (negative U), and there the charge +1 lies 0.17 eV higher. No negative state was found to be stable in the gap.", "Counting from the valence-band top, the study from r²SCAN+rVV10's energies, in the same gap, has (+2/0) at 2.09 eV.", "At a charge of +2, its nearest Se (at first 1.73 Å away) moves about 0.7 Å outwards, and its nearest V (at first 1.89 Å away) moves about 0.35 Å outwards. At a charge of 0, its nearest Se (at first 1.73 Å away) moves about 0.5 Å inwards, and its nearest V (at first 1.89 Å away) moves about 0.1 Å outwards.", "At a charge of +2, HSE06 leaves a force of 1.1 eV/Å, net of any in the perfect cell, on an atom, so that state might gain up to some tenths of an eV by relaxing.", "No run was made at a negative charge, since the search stops where PBEsol shows no level of the defect's own for more electrons, so such a state isn't ruled out.", "The remaining notes are on the crystal's structure and ground state.", "Learned potentials relaxed some other structures of this formula and put them higher, and DFT didn't calculate them, so one may still be lower."]}, "run_times": {"this_property": ["Our DFT code, r²SCAN single point, 2 runs (52 atoms): 10 s (18 k-points) and 24 s (72 k-points) on 16 vCPUs (AMD EPYC).", "Our DFT code, r²SCAN single point with band energies, 3 runs (52 atoms): from 13 s (18 k-points, bands at 5 k-points) to 37 s (18 k-points, bands at 66 k-points) on 16 vCPUs (AMD EPYC), summing to 64 s.", "Our DFT code, HSE06 single point (52 atoms, 18 k-points): 4.8 min on 32 vCPUs (AMD EPYC).", "Our DFT code, r²SCAN DFPT Γ-point phonons, permittivity and Born charges with their ground state (52 atoms, 24 k-points, further k-points of its own for the field's response): 5.8 min on 16 vCPUs (AMD EPYC).", "pydefect, finite-size charge corrections, 10 runs: 2 to 5 s each on 4 vCPUs, summing to 30 s.", "Its runs, timed or not, include those on the perfect crystal, and the semilocal search for the defect's structures."]}}